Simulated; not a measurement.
{"formula": "C8H6Br2CuN2", "space_group": "C2/m", "property": "magnetic ground state among collinear orders", "method": {"name": "r²SCAN+rVV10", "program": "dft", "known_error": "On insulators without a U in our tests, it told rightly whether a magnet has a net moment or is an antiferromagnet in 124 of 135, missed measured ordered moments by 0.4 μB on average, and gave an order to 9 of 22 that really have none. Its competing phases and elements may have used one too. Put on one zero, their energies agreed within 0.13 meV per atom in nine of ten, but about one magnetic run in fifty ended in another state."}, "notes": ["The moments are spins alone, and a site's is that within a sphere whose radius is about 0.4 of its atom's shortest bond.", "A label such as Br1 counts that element's sites, in the structure's order.", "r²SCAN binds monovalent Cu in halides too weakly against divalent Cu and the metal, by 0.3 to 0.5 eV for each Cu atom in our tests against measurement. So it makes the real CuCl, CuBr and CuI unstable, and halides with less Cu too stable.", "Without a U, the gap in r²SCAN+rVV10 of a compound with moments on an open d shell can be several times too narrow."], "caution": "Some of these results are doubtful; see the notes after them.", "structure": {"cell": {"a": 12.794, "b": 6.91, "c": 10.337, "beta": 107.45}, "sites": [["Cu", "4i", 0.0418, 0, 0.3399], ["C", "8j", 0.023, 0.3962, 0.7797], ["C", "8j", 0.0862, 0.2977, 0.8954], ["C", "8j", 0.1044, 0.3982, 0.4304], ["C", "8j", 0.1461, 0.3984, 0.0074], ["N", "8j", 0.0402, 0.2966, 0.3301], ["H", "8j", 0.0846, 0.1412, 0.8956], ["H", "8j", 0.1568, 0.3217, 0.5171], ["H", "8j", 0.1923, 0.3206, 0.0974], ["Br", "4i", 0.1412, 0, 0.6323], ["Br", "4i", 0.1923, 0, 0.2482]], "relaxed_in": "r²SCAN+rVV10", "starting_structure": "a measured one from the Crystallography Open Database"}, "values": {"magnetic_order": "antiferromagnetic", "kind_of_order_is_decided_in_this_method": true, "net_moment_μB_per_formula_unit": 0.0, "site_moments_μB": {"Cu": [0.55, -0.55], "N": [0.06, -0.06], "Br1": [0.08, -0.08], "Br2": [0.1, -0.1]}, "list_of_orders": [{"order": "spins opposed in all of the Cu–Cu pairs at 3.77 Å, half at 6.38 Å and all at 6.78 Å", "energy_meV_per_magnetic_atom": -5.2}, {"order": "the ground state's order (spins opposed in all of the Cu–Cu pairs at 3.77 Å, half at 6.38 Å and none at 6.78 Å)", "energy_meV_per_magnetic_atom": -5.2}, {"order": "spins opposed in none of the Cu–Cu pairs at 3.77 Å, half at 6.38 Å and none at 6.78 Å", "energy_meV_per_magnetic_atom": -3.9}, {"order": "spins opposed in none of the Cu–Cu pairs at 3.77 Å, half at 6.38 Å and all at 6.78 Å", "energy_meV_per_magnetic_atom": -3.9}, {"order": "parallel spins", "energy_meV_per_magnetic_atom": 0}]}, "ground_state": {"method": "r²SCAN+rVV10", "program": "dft", "energy_above_hull_meV_per_atom": 248}, "notes_on_the_results": {"notes": ["By their coarse meshes of k-points, the list's energies can be several meV off.", "Spins are opposed in all of the Cu–Cu pairs at 3.77 Å. The spins form (1 1 −1) layers 2.2 to 3.3 Å apart, two up and two down.", "This is the lowest state found from 13 collinear starts. The list's distances and energies, per Cu, are from rougher runs with fewer k-points, on the structure relaxed from parallel spins. With the two compared states relaxed and with the full k-points, this state lies 5.2 meV per Cu below parallel spins. The list leaves out further states, from −1.4 up."]}}